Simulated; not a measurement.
{"formula": "CuCm2O4", "space_group": "I4/mmm", "property": "electric field gradients and quadrupole couplings", "method": {"name": "r²SCAN+U (U = 3 eV on Cu)", "program": "dft", "known_error": "In our tests on 74 crystals, none a known magnet or with a U, 83 quadrupole couplings lay typically 10% from the measured ones, but small ones can be far off, and in four salts with nearly degenerate d orbitals Fe's Mössbauer splittings were mostly 1.6 to 3 times too large."}, "notes": ["The gradients are for atoms at rest. Vzz is the tensor's principal value of largest size. A coupling is the size of eQVzz/h, for the isotope's tabulated quadrupole moment Q (Stone, IAEA, INDC(NDS)-0833, 2021). A site's number counts its element's sites in the structure's order.", "Spin–orbit coupling is left out, which can move the gradients at and beside Cm. In our tests it moved some heavy elements' by next to nothing, and Bi's in Bi₂Se₃ by over half.", "The gradients are those of the magnetic state, whose order, uneven filling of the orbitals or slight distortion can give a site a gradient or an asymmetry that the structure's symmetry forbids. Where it makes a site's atoms differ, the largest is given. An NQR line leaves out the hyperfine field of that order, which would split it.", "The remaining notes are on the crystal's structure and ground state.", "Nearly all the compounds of Cm from which the hull is built are copies of like elements' compounds, so a missing competing phase is likelier than usual.", "r²SCAN+U can choose the wrong magnetic order, or give one to a crystal that really has none."], "caution": "Some of these results are doubtful; see the notes after them.", "structure": {"cell": {"a": 3.929, "c": 12.118}, "sites": [["Cu", "2a", 0, 0, 0], ["Cm", "4e", 0, 0, 0.3516], ["O", "4c", 0, 0.5, 0], ["O", "4d", 0, 0.5, 0.25]], "relaxed_in": "r²SCAN+U (U = 3 eV on Cu)", "starting_structure": "a guess, made by putting other elements into another crystal's structure, with its cell estimated from like compounds, by learned potentials and a fit to DFT's volumes"}, "values": {"sites": {"Cu": {"Vzz_1e21_V_per_m2": -4.04, "asymmetry": 0.01, "Vzz_axis": "along c", "isotope": "63Cu", "quadrupole_coupling_size_MHz": 21.5, "highest_NQR_line_MHz": 10.7}, "Cm": {"Vzz_1e21_V_per_m2": null}, "O1": {"Vzz_1e21_V_per_m2": 10.6, "asymmetry": 0.25, "isotope": "17O", "quadrupole_coupling_size_MHz": 6.58, "highest_NQR_line_MHz": 1.95}, "O2": {"Vzz_1e21_V_per_m2": 0.66, "asymmetry": 0.25, "isotope": "17O", "quadrupole_coupling_size_MHz": 0.409, "highest_NQR_line_MHz": 0.121}}}, "ground_state": {"method": "r²SCAN+U", "program": "dft", "energy_above_hull_meV_per_atom": 0, "magnetic_order": "antiferromagnetic"}, "notes_on_the_results": {"notes": ["In 10²¹ V/m², Vzz comes out as +5.14 (asymmetry 0.02) at Cm. That isn't given as a value, since the f shell may be partly filled, and this calculation can't be relied on for which of its orbitals are filled.", "By Löwdin's projections, Cu's d orbitals hold 9.37 electrons, and dxy + dx²−y² − (dxz + dyz)/2 − dz² is −0.49, with z along the axis of Vzz. These counts move charge from anions to cations, so they compare only between sites with like neighbours, and to about 0.03 electron. A positive imbalance makes Vzz more positive, but uneven p orbitals, which aren't counted, often outweigh it.", "At O1 and O2, a coarser mesh of k-points may change the gradient by up to a quarter, or by 0.04 × 10²¹ V/m² where it is small.", "The remaining notes are on the crystal's structure and ground state.", "The electrons with a U may settle in several states, and this is the lowest that a search found in this cell.", "The crystal comes out as a metal with its U, which suits insulators: a U favours moments, and an order of charges or orbitals that would open a gap can be missed.", "Spin–orbit coupling takes the ground state's density of states at the Fermi level from 0.14 to 0.27 per eV per atom."]}, "run_times": {"this_property": ["r²SCAN+U single point with electric field gradients, 2 runs (14 atoms, spin-polarised): 47 s (480 k-points) and 4.5 min (1,120 k-points) on 16 vCPUs.", "r²SCAN+U single point (14 atoms, 512 k-points, spin-polarised): 5.9 min on 16 vCPUs (Intel Xeon).", "Together these used 3.0 vCPU-hours."]}}